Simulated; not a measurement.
{"material": "amorphous SiO₂/largely crystalline HfO₂ with an oxide layer of 75% Pb and 25% V", "family": "dipole layers between amorphous silica and largely crystalline hafnia", "design": {"dopant": "Pb", "codopant": "V", "share": 25}, "added_cations_1e14_per_cm2": {"Pb": 5.44, "V": 1.81}, "method": "Learned potentials made this structure. NEP89 quenched the two films, and PET-MAD relaxed them, and then, with every mass set to 25 u, melted the middle of the stack at 5000 K, held it at 3200 K for 4.5 ps, cooled it to 1400 K in 9 ps and then to 100 K, and relaxed it. r²SCAN at 500 eV (PAW, Γ point, dipole correction) then relaxed it for up to 12 steps, towards 0.12 eV/Å. Atoms tagged 0 stayed where the potentials put them, and those tagged 2 moved as one body. The undoped stacks' and crystalline oxides' values were calculated beforehand in the DFT code, with the same PAW files. A threshold shift is the vacuum step of a blank, which is the same stack with a layer of HfO₂, less this stack's.", "check_against_measurements": "This method missed its check: for six elements, differences between mean shifts were 0.32 V off, where 0.25 was allowed and predicting no change gives 0.44. That supports a large change's direction, and not its size. The other quantities are unchecked. No measured shift was compared for Pb. No measured shift was compared for V.", "limits": "There is no silicon channel, gate metal or fixed charge, and the layer was put at the interface by hand. The potentials have no explicit long-range electrostatics. PET-MAD's energies favour large dipoles more than r²SCAN's do, so it probably exaggerates differences between layers. The slab's free faces can set its gap. The melt's height is fixed by an assumed volume for each oxide, which the added thickness mostly repeats.", "note": "This is one small glass. Its step scatters from glass to glass by 0.6 to 1.2 V, depending on the layer, so only the mean of many is a prediction. A state's shares are as the DFT code divides it among the atoms, and another division would give other shares.", "zero_of_the_shifts": "The blank only adds HfO₂ to HfO₂, which should shift nothing, yet its vacuum step lies 0.26 ± 0.05 V from that of the stack with no layer, for an unknown cause. So the zero of these shifts is unsure by about that much, and those from the blank were mostly more negative than the measured ones.", "threshold_shift_of_all_cells_V": {"mean": -0.784, "standard_error": 0.07, "cells": 127, "mean_from_the_stack_with_no_layer": -0.523}, "r2SCAN": {"vacuum_step_hafnia_less_silica_eV": -1.014, "slab_gap_eV": 2.724, "highest_filled_state_shares": {"Si": 0.0, "O": 0.91, "Hf": 0.02, "Pb": 0.06, "V": 0.01}, "lowest_empty_state_shares": {"Si": 0.0, "O": 0.28, "Hf": 0.03, "Pb": 0.01, "V": 0.67}, "threshold_shift_V": -0.459, "largest_force_left_eV_per_angstrom": 0.103, "dopants": {"Pb": {"effective_coordination_number": 2.91, "oxygen_bond_angstrom": 2.287, "share_of_its_oxygens_on_Si": 0.44, "share_of_its_oxygens_on_Hf": 0.38}, "V": {"effective_coordination_number": 3.77, "oxygen_bond_angstrom": 1.705, "share_of_its_oxygens_on_Si": 0.0, "share_of_its_oxygens_on_Hf": 0.62}}, "Si_O_Si_bridges": 45, "oxygens_on_one_Si": 6, "O_O_bonds": 0}, "structure_from_the_learned_potentials": {"cell_angstrom": [10.5, 10.5, 30.0], "elements": "Si Si O O O O O Si O O Si O O O Si O O O Si O O Si Si O O O O Si O O O O Si O Si O Si O Si O O O O O Si O Si Si Si O O Si Si O O O O O O Si O O O O O Si O Si Si O Si O O O O Hf O Hf Hf Hf O O O O O O Hf Hf Hf O O O Hf Hf Hf O O O O O Hf O O O O Hf Hf O O Hf O Hf O O O Hf Hf O O O Hf Hf O O Hf O Hf Hf O Hf O Hf O O O O O O O O O O O O O Pb Pb V O O Pb O Pb Pb O O O O O O Pb O V", "tags": "0001110101000000110010010001101100011110110111111000000001011011000101102221221221121121121221121121222211112222121212121211112221221111111122221111111111111111111", "positions_angstrom": [[7.484, 8.54, 6.336], [7.099, 0.85, 6.325], [1.597, 6.34, 5.994], [5.456, 0.747, 12.071], [10.465, 8.384, 15.886], [8.117, 0.434, 11.718], [4.735, 9.194, 9.003], [3.111, 8.747, 11.962], [6.748, 2.186, 5.459], [9.909, 2.61, 11.609], [2.865, 2.581, 6.462], [6.34, 3.605, 7.569], [8.898, 7.745, 6.383], [1.711, 3.65, 6.025], [1.023, 4.974, 6.636], [5.766, 0.5, 7.225], [2.787, 5.118, 12.426], [6.929, 2.652, 11.053], [5.43, 6.338, 6.1], [4.28, 2.982, 5.821], [5.431, 4.503, 12.277], [6.027, 9.98, 8.475], [9.657, 0.68, 8.155], [9.946, 4.583, 9.877], [5.428, 6.012, 7.715], [2.886, 7.628, 7.951], [1.308, 4.886, 8.238], [3.89, 4.042, 11.927], [1.353, 6.301, 10.521], [9.919, 5.189, 6.444], [6.576, 0.329, 9.715], [0.184, 5.704, 12.783], [6.574, 5.019, 8.352], [10.076, 2.051, 8.95], [5.82, 3.424, 6.028], [1.56, 2.976, 10.25], [6.749, 1.06, 11.153], [7.275, 9.664, 16.936], [1.582, 6.201, 12.125], [6.456, 7.503, 5.67], [3.575, 1.284, 10.313], [8.245, 8.399, 11.207], [7.07, 8.876, 7.885], [4.62, 8.292, 12.226], [6.8, 4.211, 11.406], [6.57, 4.932, 9.953], [9.171, 5.301, 13.326], [3.871, 1.081, 11.916], [9.077, 9.758, 10.967], [3.097, 2.569, 8.061], [2.08, 8.963, 5.865], [1.762, 10.338, 6.695], [2.645, 7.499, 6.346], [8.332, 1.097, 7.345], [2.472, 10.2, 8.139], [7.482, 9.965, 5.525], [10.321, 6.966, 8.395], [2.671, 8.745, 10.379], [4.007, 6.961, 5.657], [0.462, 5.738, 9.322], [2.962, 10.342, 12.458], [2.395, 1.121, 5.941], [9.389, 10.111, 9.377], [3.91, 3.871, 10.297], [0.201, 0.15, 7.025], [9.241, 6.435, 7.273], [7.943, 5.784, 7.965], [10.441, 3.032, 10.182], [3.154, 8.936, 8.873], [2.057, 7.671, 12.647], [3.009, 2.667, 9.65], [5.884, 4.93, 5.372], [5.624, 4.2, 22.611], [5.626, 7.7, 22.605], [8.151, 0.706, 22.805], [0.33, 4.29, 20.5], [8.148, 7.704, 22.802], [4.367, 0.7, 24.188], [5.548, 0.908, 20.554], [9.617, 4.202, 24.2], [2.897, 7.697, 22.795], [9.338, 4.103, 14.417], [4.479, 0.365, 15.421], [0.376, 0.713, 22.607], [9.282, 7.978, 18.393], [1.642, 6.047, 20.963], [4.368, 4.198, 24.194], [2.766, 2.294, 19.347], [5.864, 0.5, 16.932], [5.657, 2.452, 24.568], [6.992, 2.134, 16.673], [0.373, 4.2, 22.617], [9.617, 7.703, 24.189], [5.567, 7.481, 20.456], [8.289, 2.32, 18.509], [3.218, 2.446, 24.623], [1.409, 9.432, 20.842], [4.605, 9.615, 17.929], [0.409, 9.455, 24.551], [6.508, 9.464, 20.799], [1.785, 9.451, 23.084], [0.375, 7.699, 22.607], [2.901, 0.703, 22.798], [3.218, 9.448, 24.609], [6.912, 2.406, 21.03], [0.05, 7.687, 20.486], [6.058, 4.215, 20.39], [7.128, 3.964, 18.775], [8.467, 5.958, 24.622], [9.62, 0.704, 24.192], [5.628, 0.71, 22.609], [1.781, 2.45, 23.097], [4.603, 5.594, 19.947], [5.657, 9.451, 24.556], [1.564, 2.428, 21.009], [7.033, 5.952, 23.094], [0.032, 0.6, 20.391], [8.149, 4.203, 22.814], [3.504, 6.484, 17.378], [3.219, 5.953, 24.62], [2.758, 9.544, 18.914], [7.036, 9.455, 23.092], [1.877, 4.2, 19.036], [3.481, 1.813, 17.448], [7.834, 9.388, 18.959], [4.567, 2.788, 20.078], [4.366, 7.697, 24.184], [1.781, 5.947, 23.096], [8.47, 9.454, 24.62], [2.86, 6.129, 19.15], [0.408, 5.955, 24.568], [7.033, 2.454, 23.099], [9.702, 5.878, 20.291], [6.64, 0.809, 18.883], [6.542, 7.737, 18.778], [1.411, 0.754, 18.964], [6.855, 5.986, 21.042], [0.003, 5.937, 17.009], [3.691, 0.447, 20.058], [3.676, 7.959, 19.899], [8.469, 2.453, 24.628], [5.657, 5.952, 24.56], [0.409, 2.45, 24.571], [2.898, 4.199, 22.811], [9.381, 3.257, 17.143], [10.402, 1.228, 13.163], [5.23, 7.705, 16.788], [2.928, 0.73, 16.152], [1.334, 7.762, 18.72], [10.366, 9.816, 11.944], [6.194, 7.569, 10.867], [9.314, 9.294, 20.604], [7.557, 4.24, 16.153], [8.96, 8.67, 14.129], [9.668, 2.671, 20.056], [2.24, 9.842, 16.888], [8.53, 6.595, 14.043], [3.574, 2.559, 12.581], [9.181, 0.484, 18.804], [8.058, 4.86, 12.168], [0.629, 3.904, 15.951], [1.841, 1.502, 15.172], [0.065, 7.553, 17.321]]}, "structure_after_r2SCAN": {"cell_angstrom": [10.5, 10.5, 30.0], "elements": "Si Si O O O O O Si O O Si O O O Si O O O Si O O Si Si O O O O Si O O O O Si O Si O Si O Si O O O O O Si O Si Si Si O O Si Si O O O O O O Si O O O O O Si O Si Si O Si O O O O Hf O Hf Hf Hf O O O O O O Hf Hf Hf O O O Hf Hf Hf O O O O O Hf O O O O Hf Hf O O Hf O Hf O O O Hf Hf O O O Hf Hf O O Hf O Hf Hf O Hf O Hf O O O O O O O O O O O O O Pb Pb V O O Pb O Pb Pb O O O O O O Pb O V", "tags": "0001110101000000110010010001101100011110110111111000000001011011000101102221221221121121121221121121222211112222121212121211112221221111111122221111111111111111111", "positions_angstrom": [[7.484, 8.54, 6.336], [7.099, 0.85, 6.325], [1.597, 6.34, 5.994], [5.471, 0.705, 12.063], [10.283, 8.569, 15.447], [8.108, 0.428, 11.67], [4.735, 9.194, 9.003], [3.122, 8.73, 11.939], [6.748, 2.186, 5.459], [9.909, 2.59, 11.62], [2.865, 2.581, 6.462], [6.34, 3.605, 7.569], [8.898, 7.745, 6.383], [1.711, 3.65, 6.025], [1.023, 4.974, 6.636], [5.766, 0.5, 7.225], [2.752, 5.088, 12.426], [6.894, 2.655, 11.061], [5.43, 6.338, 6.1], [4.28, 2.982, 5.821], [5.415, 4.532, 12.267], [6.027, 9.98, 8.475], [9.657, 0.68, 8.155], [9.959, 4.568, 9.883], [5.428, 6.012, 7.715], [2.886, 7.628, 7.951], [1.308, 4.886, 8.238], [3.879, 4.04, 11.919], [1.363, 6.298, 10.514], [9.919, 5.189, 6.444], [6.569, 0.353, 9.69], [0.154, 5.752, 12.761], [6.574, 5.019, 8.352], [10.076, 2.051, 8.95], [5.82, 3.424, 6.028], [1.565, 2.949, 10.25], [6.737, 1.059, 11.133], [7.244, 9.62, 16.352], [1.573, 6.204, 12.121], [6.456, 7.503, 5.67], [3.602, 1.28, 10.309], [8.212, 8.403, 11.143], [7.07, 8.876, 7.885], [4.636, 8.263, 12.164], [6.773, 4.218, 11.391], [6.53, 4.922, 9.939], [9.131, 5.344, 13.25], [3.887, 1.063, 11.915], [9.084, 9.744, 10.939], [3.097, 2.569, 8.061], [2.08, 8.963, 5.865], [1.762, 10.338, 6.695], [2.645, 7.499, 6.346], [8.332, 1.097, 7.345], [2.472, 10.2, 8.139], [7.482, 9.965, 5.525], [10.321, 6.966, 8.395], [2.66, 8.729, 10.366], [4.007, 6.961, 5.657], [0.461, 5.73, 9.326], [2.986, 10.312, 12.423], [2.395, 1.121, 5.941], [9.391, 10.094, 9.352], [3.897, 3.876, 10.289], [0.201, 0.15, 7.025], [9.241, 6.435, 7.273], [7.943, 5.784, 7.965], [10.448, 3.012, 10.201], [3.154, 8.936, 8.873], [2.091, 7.655, 12.643], [3.012, 2.655, 9.653], [5.884, 4.93, 5.372], [5.499, 4.204, 22.057], [5.502, 7.705, 22.05], [8.027, 0.711, 22.251], [0.198, 4.285, 19.952], [8.024, 7.709, 22.248], [4.243, 0.704, 23.634], [5.41, 0.905, 20.006], [9.493, 4.207, 23.646], [2.773, 7.701, 22.241], [9.272, 4.092, 14.271], [4.426, 0.463, 14.886], [0.252, 0.717, 22.053], [9.166, 7.94, 17.891], [1.517, 6.054, 20.405], [4.244, 4.202, 23.64], [2.633, 2.296, 18.804], [5.85, 0.484, 16.354], [5.533, 2.456, 24.014], [6.984, 2.114, 16.211], [0.248, 4.205, 22.063], [9.493, 7.708, 23.635], [5.436, 7.492, 19.904], [8.105, 2.339, 18.189], [3.093, 2.45, 24.069], [1.293, 9.433, 20.311], [4.497, 9.648, 17.321], [0.284, 9.459, 23.997], [6.402, 9.46, 20.269], [1.661, 9.455, 22.53], [0.251, 7.703, 22.053], [2.777, 0.708, 22.244], [3.094, 9.452, 24.055], [6.812, 2.402, 20.427], [-0.062, 7.683, 19.947], [5.861, 4.235, 19.871], [6.885, 3.99, 18.246], [8.343, 5.963, 24.068], [9.496, 0.709, 23.638], [5.504, 0.715, 22.055], [1.657, 2.455, 22.543], [4.447, 5.61, 19.392], [5.532, 9.456, 24.002], [1.458, 2.44, 20.462], [6.909, 5.957, 22.54], [-0.079, 0.591, 19.867], [8.024, 4.208, 22.26], [3.36, 6.522, 16.827], [3.094, 5.958, 24.066], [2.662, 9.559, 18.328], [6.912, 9.459, 22.538], [1.728, 4.208, 18.478], [3.274, 1.888, 16.888], [7.734, 9.372, 18.452], [4.414, 2.774, 19.582], [4.242, 7.702, 23.63], [1.656, 5.952, 22.542], [8.346, 9.458, 24.066], [2.719, 6.149, 18.592], [0.283, 5.959, 24.014], [6.909, 2.459, 22.545], [9.582, 5.876, 19.751], [6.488, 0.748, 18.338], [6.399, 7.765, 18.227], [1.28, 0.754, 18.423], [6.709, 5.992, 20.489], [-0.008, 6.03, 16.391], [3.57, 0.447, 19.484], [3.56, 7.976, 19.323], [8.345, 2.457, 24.074], [5.532, 5.956, 24.006], [0.285, 2.454, 24.017], [2.773, 4.204, 22.257], [9.265, 3.402, 16.987], [10.126, 1.187, 13.235], [5.097, 7.698, 16.201], [2.849, 0.767, 15.594], [1.223, 7.814, 18.175], [10.333, 9.816, 11.948], [6.178, 7.554, 10.774], [9.19, 9.281, 20.074], [7.424, 4.312, 15.86], [8.492, 8.729, 14.001], [9.529, 2.627, 19.689], [2.135, 9.883, 16.312], [8.427, 6.584, 13.99], [3.628, 2.55, 12.565], [9.038, 0.504, 18.306], [8.041, 4.903, 12.075], [0.536, 3.864, 15.738], [1.775, 1.501, 14.572], [-0.04, 7.623, 16.79]]}, "run_times": ["melt and quench of 2 cells with the learned potential PET-MAD, 64 runs (163 atoms): 3,244 to 5,828 s each on 4 vCPUs (AMD EPYC, Intel Xeon).", "r²SCAN relaxation, 127 runs (163 atoms): 108 to 819 s each on 16 vCPUs (AMD EPYC, Intel Xeon).", "HSE06 single point, 4 runs (163 atoms): 756 to 891 s each on 16 vCPUs (AMD EPYC)."]}